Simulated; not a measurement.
{"formula": "Rb3H2I", "space_group": "P-3m1", "property": "band gap", "method": {"name": "HSE06, without phonons or spin–orbit coupling, but for the values that name the coupling", "program": "dft"}, "notes": ["The change that spin–orbit coupling makes to the gap is from HSE06 made self-consistent with it."], "structure": {"cell": {"a": 4.548, "c": 11.218}, "sites": [["Rb", "1a", 0, 0, 0], ["Rb", "2d", "1/3", "2/3", 0.2858], ["H", "2d", "1/3", "2/3", 0.8575], ["I", "1b", 0, 0, 0.5]], "relaxed_in": "r²SCAN+rVV10", "starting_structure": "a calculated one from the Open Quantum Materials Database"}, "values": {"band_gap_eV": 4.24, "gap_type": "direct", "valence_top_at": "Γ", "conduction_bottom_at": "Γ", "least_direct_gap_eV": 4.24, "band_gap_with_spin_orbit_eV": 4.19, "least_direct_gap_with_spin_orbit_eV": 4.19}, "ground_state": {"method": "r²SCAN+rVV10", "program": "dft", "energy_above_hull_meV_per_atom": 40, "band_gap_eV": 3.6, "band_gap_with_spin_orbit_eV": 3.56, "magnetic_order": "none"}, "notes_on_the_results": {"on_the_method": {"known_error": "In our tests on ten ionic halides to which it gave 4 to 6 eV, HSE06 was 1.1 to 2.6 eV narrower than the measured band gap."}}, "run_times": {"this_property": ["HSE06 single point with band energies (6 atoms, 36 k-points, bands at 5 k-points): 14 s on 16 vCPUs (Intel Xeon).", "HSE06 single point (6 atoms, 36 k-points): 3 s on 16 vCPUs (AMD EPYC).", "HSE06+SOC single point (6 atoms, 36 k-points): 12 s on 16 vCPUs (AMD EPYC).", "Together these used 7.7 vCPU-minutes."]}}